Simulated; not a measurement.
{"formula": "TlNpH2Cl8", "space_group": "P-1", "property": "orbital make-up of the electronic states", "method": {"name": "r²SCAN+rVV10, with Löwdin's projections of the states", "program": "our DFT code", "known_error": "In our tests on 61 crystals, our DFT code and VASP agreed within 0.05 eV on a centre and 1 point on a share nine times in ten, but another choice of orbitals often changes a share by 10 to 60% of itself, and typically moves a centre by 0.1 eV, or by 0.3 for an early metal's d and 0.7 for a metal's p."}, "notes": ["Our DFT code projects the states on free atoms' orbitals, made orthogonal by Löwdin's method, and our own script averages over energy, so counts and shares are approximate.", "The remaining notes are on the crystal's structure and ground state.", "A partly filled 5f shell has several states in r²SCAN, and a calculation can end in one that is up to 0.1 eV per atom above the lowest, with another gap and another ranking of the magnetic orders.", "The ground state's moments on neptunium are the spins alone, without the orbital moments that spin–orbit coupling brings. The real moments on neptunium, and their order, may be quite different, or they may vanish.", "r²SCAN puts the filled 5f levels of neptunium too high and the empty ones too low, so the real gap may be much wider than r²SCAN's, as it was by 1.5 to 2 eV in our tests of three dioxides.", "r²SCAN+rVV10 can choose the wrong magnetic order, or give one to a crystal that really has none."], "caution": "The crystal's structure or ground state is in some doubt; see the notes after the results.", "values": {"filled_shells": null, "shares_of_the_band_edges_percent": null}, "structure": {"cell": {"a": 6.233, "b": 6.37, "c": 7.908, "alpha": 74.31, "beta": 81.86, "gamma": 82.22}, "sites": [["Tl", "1a", 0, 0, 0], ["Np", "1g", 0, 0.5, 0.5], ["H", "2i", 0.4012, 0.1595, 0.2747], ["Cl", "2i", 0.2204, 0.125, 0.5607], ["Cl", "2i", 0.323, 0.6742, 0.3232], ["Cl", "2i", 0.1112, 0.5492, 0.7787], ["Cl", "2i", 0.4475, 0.2138, 0.1043]], "relaxed_in": "r²SCAN+rVV10", "starting_structure": "a calculated one from the Alexandria database"}, "ground_state": {"method": "r²SCAN+rVV10", "program": "our DFT code", "energy_above_hull_meV_per_atom": 30, "magnetic_order": "antiferromagnetic"}, "notes_on_the_results": {"notes": ["A run for this analysis departs from the ground state's: a moment differs by 2.14 μB. So one of the two isn't converged, or they are in different states. For that reason its figures, which follow, don't count as the crystal's values. Filled states per atom, of the shells that this analysis covers, with their centre, and in brackets their mean energies around the 10% and the 90% mark: Tl 6s, 2.0 electrons at −3.34 eV (−4.38 to −1.27); Tl 6p, 0.6 electrons at −4.80 eV (−14.77 to −1.80); Np 6d, 2.4 electrons at −5.40 eV (−14.52 to −2.22); Np 5f, 3.8 electrons at −0.97 eV (−2.24 to 0.00); H 1s, 0.4 electrons at −5.56 eV (−5.68 to −4.92); Cl 3p, 5.2 electrons at −2.13 eV (−4.08 to −1.11). Energies are from the valence-band top, and states are counted down to −12 eV, or −17 for Tl 6s, Tl 6p, Np 6d and Cl 3p. A shell may have gaps between its marks, and a little weight in a distant band can pull either one far out. The d shell of Np is wide enough to take in part of its neighbours' states, so its count can be too high. In reality the 5f states of Np are much changed by spin–orbit coupling and by correlation, which are left out, so their figures are only a rough guide.", "A run for this analysis departs from the ground state's: a moment differs by 2.14 μB. So one of the two isn't converged, or they are in different states. For that reason its figures, which follow, don't count as the crystal's values. States within 0.3 eV of the valence-band top: 89% Np 5f and 11% Cl 3p. The highest filled state itself is 89% Np 5f and 11% Cl 3p. States within 0.3 eV of the conduction-band bottom: 83% Np 5f and 16% Cl 3p. The lowest empty state itself is 85% Np 5f and 14% Cl 3p. The analysis covers only Tl 6s, Tl 6p, Np 6d, Np 5f, H 1s and Cl 3p, so any other shell, such as the s of Np, counts among the other orbitals, however large its part. In reality the 5f states of Np are much changed by spin–orbit coupling and by correlation, which are left out, so their figures are only a rough guide.", "The remaining notes are on the crystal's structure and ground state.", "The crystal's relaxation moved far from the starting structure.", "The crystal's strongest bonds, judged by their lengths, formed chains before its relaxation, and now form a three-dimensional network.", "Relaxing the crystal in its magnetic order failed or led to another order, so its structure is not its own minimum."]}, "run_times": {"this_property": ["Our DFT code, r²SCAN+rVV10 single point with density of states, 4 runs (24 atoms, 336-point k-mesh for the density of states, spin-polarised): from 2.8 min to 11 min (both of those: 80 k-points) on 16 vCPUs, summing to 23 min."]}}